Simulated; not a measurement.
{"formula": "Hg2PBrCl", "space_group": "C2/m", "property": "point defect", "of": {"defect": "P vacancy"}, "method": {"name": "r²SCAN+rVV10 supercell at one k-point, searched from several starting structures in PBEsol, corrected for its size, and set against HSE06's band edges", "program": "VASP 6.6.1, with our DFT code for the band edges and the permittivity, and pydefect 0.10.1 for the correction"}, "notes": ["Charges from +3 to −1 were calculated, in a supercell of 50 atoms whose images lie 11.2 Å apart. There, at one mean-value k-point, away from Γ, VASP relaxed 16 defect structures with PBEsol, and then, with r²SCAN+rVV10, the best at each charge that the defect held. A relaxation stops, often at its first step in the second functional, once it is predicted to gain under 4 meV more in the first or 8 meV in the second, and that gain is counted. One that runs out of steps may have up to 50 meV left. The size correction (after Kumagai and Oba) uses a static permittivity of 17 to 27 by axis.", "Only the nearest neighbours are listed, so longer bonds may be left out.", "The remaining notes are on the crystal's structure and ground state.", "The gap in r²SCAN+rVV10 is typically 20 to 30% too narrow, by our tests."], "caution": "Some of these results are doubtful; see the notes after them.", "structure": {"cell": {"a": 8.857, "b": 8.064, "c": 7.735, "beta": 117.53}, "sites": [["Hg", "4e", 0.25, 0.25, 0], ["Hg", "4i", 0.2227, 0, 0.4266], ["P", "4i", 0.139, 0, 0.081], ["Br", "4h", 0, 0.2293, 0.5], ["Cl", "4i", 0.391, 0, 0.7826]], "relaxed_in": "r²SCAN+rVV10", "starting_structure": "a calculated one, made by putting other elements into a structure from the Materials Project or the Crystallography Open Database and relaxing it with the learned potential PET-OMat"}, "values": {"stable_charges": null, "transition_levels": null, "formation_energy_with_fermi_level_at_valence_band_top_eV": null, "formation_energy_with_fermi_level_in_mid_gap_eV": null}, "ground_state": {"method": "r²SCAN+rVV10", "program": "our DFT code", "energy_above_hull_meV_per_atom": 0, "magnetic_order": "none"}, "notes_on_the_results": {"notes": ["The band edges are HSE06's, by our DFT code, 2.1 eV apart. Aligned by the mean electrostatic potential, HSE06's valence-band top lies 0.33 eV below r²SCAN+rVV10's, and its conduction-band bottom 0.25 eV above r²SCAN+rVV10's, whose gap is 1.55 eV with the supercell's settings. These values leave out spin–orbit coupling, which narrows the ground state's gap by 0.04 eV. Unless it is said below, a deep level stays put while those edges move, so its depth changes by that edge's shift.", "The defect's levels aren't settled, since at a charge of +3 the whole cell rearranged. Started from the same rearrangement, the perfect supercell gains nothing that matters in PBEsol, so the rearrangement is the defect's own, and reaches too far for this cell.", "The study goes on without counting those runs of the defect, so none of the numbers below is settled. As the Fermi level rises through the gap, the defect's charge goes from +1 to −1. (+1/−1) lies 1.01 eV above the valence-band top and 1.12 eV below the conduction-band bottom. It takes more than one electron at once (negative U), and there the charge 0 lies 0.48 eV higher.", "At a charge of +1, one Br atom nearby moves 1.6 Å towards the site, and then has 2 Hg at 2.57 to 2.82 Å. At a charge of −1, its nearest P (at first 2.19 Å away) moves about 0.4 Å inwards, and its 3 nearest Hg (at first 2.42 to 2.45 Å away) move by up to 0.2 Å inwards.", "Formation energy, not settled: 2.31 eV with the Fermi level in mid-gap (1.35 eV at the valence-band top and 1.24 eV at the conduction-band bottom), with a chemical potential, counted from the element at 0 K, of −0.07 eV for P, in equilibrium with solid Hg₇P₄Br₆ from the Materials Project, solid Hg₂PCl₂ from the Materials Project and solid HgBr from the Materials Project. By these energies the crystal can't form from Br₂ and Cl₂ at 1000 K and 1 bar (−1.08 eV for Br and −1.20 eV for Cl), so the growth that needs the least of those gases is taken, whether or not it is the best.", "At a charge of 0 the defect can capture a hole from the valence-band top, which frees 1.49 eV. Its luminescence isn't settled, since its levels aren't, so these numbers are only for information. The atoms then move, by 6.3 amu^½ Å in mass-weighted distance, and give 0.32 eV to phonons, so the emission peaks at 1.17 eV. Of that relaxation, 0.13 eV is the correction for the cell's size, mostly for the ions' polarisation beyond it. The motion and its forces are only those within the cell. By the forces that set off that motion, the phonons' mean energy is 19 meV, and so the Huang–Rhys factor is 17. That makes the band 0.18 eV wide at half its height in the cold, and 0.31 eV at 300 K. The two states' parabolas cross 1.1 eV up, which is the classical barrier to capture without light. Any error in HSE06's gap passes into these energies. This capture is at the level (+1/0), 1.49 eV above the valence-band top and 0.64 eV below the conduction-band bottom. That isn't among the levels above, since the state at a charge of 0 misses being stable by 0.48 eV where it comes nearest. In that state, with one unpaired electron and 57% of the atoms' spin on two Hg and one P, one Br atom nearby moves 1.5 Å towards the site, and then has 2 Hg at 2.57 to 2.82 Å.", "At a charge of +3 and −1 at least one starting structure didn't settle, or rearranged the whole cell, and is left out.", "These further numbers aren't settled. Another state at a charge of +3 isn't counted, since the whole cell rearranged. If it is counted, then by r²SCAN+rVV10's own states, at +3, +2, +1, 0 and −1, the uncounted state at a charge of +3 misses being stable by 0.36 eV."], "on_the_method": {"known_error": "This sort of defect wasn't checked systematically, but donors' levels deeper than 0.1 eV were 0.4 eV from measured ones on average, and anion vacancies' 0.6 eV; formation energies were 0.5 eV off for Schottky and Frenkel pairs, nearly all in halides, and a like calculation of neutral oxygen vacancies was 0.8 eV off."}}, "run_times": {"this_property": ["Our DFT code, r²SCAN single point, 2 runs (10 atoms): 13 s (45 k-points) and 25 s (175 k-points) on 4 vCPUs (Intel Xeon).", "Our DFT code, r²SCAN single point with band energies (10 atoms, 45 k-points, bands at 104 k-points): 10 s on 16 vCPUs (Intel Xeon).", "Our DFT code, r²SCAN single point with band energies, 3 runs (10 atoms): from 11 s (45 k-points, bands at 11 k-points) to 18 s (45 k-points, bands at 31 k-points) on 4 vCPUs (Intel Xeon), summing to 44 s.", "Our DFT code, HSE06 single point with band energies (10 atoms, 45 k-points, bands at 6 k-points): 82 s on 16 vCPUs (Intel Xeon).", "Our DFT code, r²SCAN DFPT Γ-point phonons, permittivity and Born charges with their ground state (10 atoms, 60 k-points, further k-points of its own for the field's response): 1.7 min on 16 vCPUs (Intel Xeon).", "Our DFT code, r²SCAN DFPT Γ-point phonons with their ground state (10 atoms, 245 k-points): 94 s on 16 vCPUs (Intel Xeon).", "pydefect, finite-size charge corrections, 20 runs: 1 to 3 s each on 4 vCPUs (AMD EPYC), summing to 50 s.", "Its runs, timed or not, include those on the perfect crystal, and any on an element, but not those behind its hull of competing phases."]}}